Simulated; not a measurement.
{"formula": "Zr4Pt2O", "space_group": "Fd-3m", "property": "relaxed structure and formation energy", "method": {"name": "r²SCAN", "program": "dft", "known_error": "On alloys and other crystals with few anions or none in our tests, it missed measured formation enthalpies by 0.05 eV per atom and volumes by 1.5% on average. Its competing phases and elements may have used any of our builds. Put on one zero, their energies agreed within 0.13 meV per atom in nine of ten, but about one magnetic run in fifty ended in another state."}, "notes": ["A learned potential took the relaxation's first steps, and DFT finished it. No distortion of lower symmetry was looked for, except any that an order of spins or orbitals brings, so the crystal may be unstable against one.", "The values with spin–orbit coupling rest on a further run, with no atom moved. All the others leave it out.", "The hull is built from a list of measured and predicted phases of these elements, in the same method. Most of those were relaxed by a learned potential and then loosely by DFT, which in a few left the potential's cell as it was.", "In our tests the cohesive energies of 22 transition metals missed by 0.4 eV per atom on average, and a compound carries its elements' errors in proportion.", "The states at the Fermi level are averaged over about 0.1 eV.", "A label such as Zr1 counts that element's sites, in the structure's order.", "The formation energy is relative to ω-Zr (lower in r²SCAN than its usual form), fcc Pt and O₂ molecules.", "Our list of phases has no other structure of this formula, so none was compared."], "structure": {"origin_choice": 2, "cell": {"a": 12.53}, "sites": [["Zr", "16c", 0, 0, 0], ["Zr", "48f", 0.4393, 0.125, 0.125], ["Pt", "32e", 0.221, 0.221, 0.221], ["O", "16d", 0.5, 0.5, 0.5]], "relaxed_in": "r²SCAN", "before_relaxation": {"source": "a guess, made by putting other elements into another crystal's structure, and relaxing or resizing it with learned potentials", "space_group": "Fd-3m", "origin_choice": 2, "cell": {"a": 12.562}, "sites": [["Zr", "16c", 0, 0, 0], ["Zr", "48f", 0.44, 0.125, 0.125], ["Pt", "32e", 0.2218, 0.2218, 0.2218], ["O", "16d", 0.5, 0.5, 0.5]]}}, "values": {"formation_energy_eV_per_atom": -1.537, "energy_above_hull_meV_per_atom": 12, "cohesive_energy_eV_per_atom": 6.82, "band_gap_eV": 0.0, "states_at_fermi_level_per_eV_per_atom": 0.81, "unenhanced_sommerfeld_coefficient_mJ_per_K2_per_mol_of_atoms": 1.92, "density_g_per_cm3": 10.41, "volume_Å3_per_atom": 17.56, "magnetic_order": "none", "formation_energy_with_spin_orbit_eV_per_atom": -1.539, "band_gap_with_spin_orbit_eV": 0.0, "states_at_fermi_level_with_spin_orbit_per_eV_per_atom": 0.79, "dimensions_of_bonding": 3, "is_polar": false, "nearest_neighbours_Å": {"Zr–O": 2.34, "Zr–Pt": 2.76}, "neighbours": {"Zr1": "6 Pt at 2.82 Å and 6 Zr at 3.24 Å [icosahedron]", "Zr2": "2 O at 2.34 Å (142° apart), 4 Pt (2 at 2.76 and 2 at 3.22 Å) and 10 Zr (2 at 3.24, 4 at 3.29 and 4 at 3.33 Å)", "Pt": "9 Zr (3 at 2.76, 3 at 2.82 and 3 at 3.22 Å) and 3 Pt at 3.40 Å", "O": "6 Zr at 2.34 Å [OZr₆ octahedron]"}, "lowest_mixture_of_other_formulas": [{"formula": "Zr3PtO", "space_group": "Cmcm", "share_of_atoms": 0.714, "formation_energy_eV_per_atom": -1.685, "structure_is_from": "Alexandria"}, {"formula": "ZrPt", "space_group": "Cmcm", "share_of_atoms": 0.286, "formation_energy_eV_per_atom": -1.207, "structure_is_from": "the Materials Project"}], "energy_above_that_mixture_meV_per_atom": 12}, "notes_on_the_results": {"notes": ["The relaxed crystal is itself among the listed phases, one built by analogy with a form of Zr₄Pd₂O.", "No lower state came from starting with parallel or opposed spins."]}, "run_times": {"relaxation_and_ground_state": ["The learned potential PET-MAD, first guess at the structure, which DFT may not use (28 atoms): 13 s on 4 vCPUs (AMD EPYC).", "r²SCAN single point, 11 runs (28 atoms): from 27 s (4×4×4 k-mesh, light settings) to 85 s (4×4×4 k-mesh, spin-polarised, light settings) on 4 vCPUs (Intel Xeon), summing to 10 min.", "r²SCAN single point, 10 runs: from 12 s (28 atoms, 6×6×6 k-mesh) to 6.0 min (56 atoms, 32 k-points, spin-polarised, light settings) on 16 vCPUs (Intel Xeon), summing to 18 min.", "r²SCAN relaxation (28 atoms, 5×5×5 k-mesh, 4 steps): 22 s on 16 vCPUs (Intel Xeon).", "r²SCAN single point with band energies (28 atoms, 5×5×5 k-mesh, bands at 32 k-points): 28 s on 16 vCPUs (Intel Xeon).", "r²SCAN single point with density of states (28 atoms, 4×4×4 k-mesh, 8×8×8 k-mesh for the density of states): 13 s on 16 vCPUs (Intel Xeon).", "r²SCAN+SOC single point with density of states (28 atoms, 4×4×4 k-mesh, 8×8×8 k-mesh for the density of states): 2.5 min on 16 vCPUs (Intel Xeon).", "Together these used 6.5 vCPU-hours."]}}